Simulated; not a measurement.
{"formula": "CoFeGe2O6", "space_group": "C2/c", "property": "orbital make-up of the electronic states", "method": {"name": "r²SCAN+U (U = 2.3 eV on Co and 2.5 eV on Fe), with Löwdin's projections of the states", "program": "our DFT code", "known_error": "In our tests on eleven compounds of Cr to Ni, VASP's U, which acts on other orbitals than our DFT code's, gave the d states 1 to 9 points more of the valence edge, in one made the lowest empty state another band's, and moved the d states' centre up by up to 0.4 eV and the anion's p down by up to 0.6 in the five where those were compared, while another choice of orbitals often changes a share by 10 to 60% of itself."}, "notes": ["Our DFT code projects the states on free atoms' orbitals, made orthogonal by Löwdin's method, and our own script averages over energy, so counts and shares are approximate.", "A shell's centre is the mean energy of the middle 80% of its filled states, over all its element's atoms, and its marks are the means around their 10% and 90% points. Its count includes its share of the bonds, so a formally empty shell has one too.", "What a shell has below the lowest energy that is counted, as in the 2s bands of N, O and F, is left out, so its count can be short.", "Energies are from the valence-band top, and states are counted down to −12 eV, or −17 for Ge 4s. A shell may have gaps between its marks, so its centre is a mean and needn't be a level. Weight in a distant band can pull a mark far out, and the centre too.", "The U lowers the filled states of the shell that it acts on and raises the empty ones, so these figures depend on its size.", "The shares of the highest filled and the lowest empty state are means over any states that are degenerate with them. Those within 0.3 eV can differ, since a flatter band nearby can outweigh that state.", "The remaining notes are on the crystal's structure and ground state.", "In our tests on oxides, the gap in r²SCAN with a U missed measured ones by 0.5 eV on average, and was about as often too wide as too narrow.", "r²SCAN+U can choose the wrong magnetic order, or give one to a crystal that really has none."], "caution": "Some of these results are doubtful; see the notes after them.", "values": {"filled_shells": {"Co 3d": {"electrons_per_atom": 7.2, "centre_eV": -3.79, "lower_mark_eV": -6.5, "upper_mark_eV": -1.8}, "Fe 3d": {"electrons_per_atom": 6.2, "centre_eV": -3.4, "lower_mark_eV": -6.3, "upper_mark_eV": -0.4}, "Ge 4s": {"electrons_per_atom": 0.5, "centre_eV": -9.59, "lower_mark_eV": -10.5, "upper_mark_eV": -6.5}, "Ge 4p": {"electrons_per_atom": 1.0, "centre_eV": -6.52, "lower_mark_eV": -8.2, "upper_mark_eV": -3.8}, "O 2p": {"electrons_per_atom": 5.1, "centre_eV": -4.89, "lower_mark_eV": -8.0, "upper_mark_eV": -2.4}}, "shares_within_0.3_eV_of_the_valence_band_top_percent": {"Fe 3d": 90, "O 2p": 6, "Co 3d": 2, "the rest": 1}, "shares_within_0.3_eV_of_the_conduction_band_bottom_percent": {"Ge 4s": 29, "O 2p": 13, "Fe 3d": 2, "Ge 4p": 2, "Co 3d": 1, "the rest": 54}, "shares_of_the_highest_filled_state_percent": {"Fe 3d": 91, "O 2p": 6, "Co 3d": 1, "the rest": 1}, "shares_of_the_lowest_empty_state_percent": {"Ge 4s": 29, "O 2p": 9, "Fe 3d": 3, "Ge 4p": 1, "Co 3d": 1, "the rest": 58}}, "structure": {"cell": {"a": 9.689, "b": 9.121, "c": 5.178, "beta": 100.49}, "sites": [["Co", "4e", 0, 0.2286, 0.25], ["Fe", "4e", 0, 0.5904, 0.25], ["Ge", "8f", 0.1976, 0.0937, 0.7855], ["O", "8f", 0.1156, 0.2413, 0.6168], ["O", "8f", 0.1194, 0.4071, 0.1411], ["O", "8f", 0.1393, 0.0671, 0.0937]], "relaxed_in": "r²SCAN+U (U = 2.3 eV on Co and 2.5 eV on Fe)", "starting_structure": "a calculated one from the Alexandria database"}, "ground_state": {"method": "r²SCAN+U", "program": "our DFT code", "energy_above_hull_meV_per_atom": 14, "magnetic_order": "antiferromagnetic"}, "notes_on_the_results": {"notes": ["The rest of the states lies in shells that aren't named, such as most elements' outer s, or in no orbital, as between the atoms. At the conduction-band bottom it is so large that the named shells are a poor description. Most metals' empty p shells aren't projected on, so their neighbours' counts and shares take in part of that weight.", "The remaining notes are on the crystal's structure and ground state.", "The electrons with a U may settle in several states, and this is the lowest that a search found in this cell."]}, "run_times": {"this_property": ["Our DFT code, r²SCAN+U single point with density of states (40 atoms, 45 k-points, 396-point k-mesh for the density of states, spin-polarised): 2.3 min on 16 vCPUs (AMD EPYC)."]}}